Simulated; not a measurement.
{"formula": "Na2MnCr2Se6", "space_group": "C2/m", "property": "lattice thermal conductivity", "of": {"temperature_K": 300}, "method": {"name": "the phonons' Boltzmann equation with three-phonon, four-phonon and isotope scattering but none by spins, and wave-like tunnelling between branches, on forces from r²SCAN", "program": "The DFT code, phono3py 4.13 and FourPhonon 1.3, with our own scripts for the force constants", "known_error": "In our test of r²SCAN near 300 K on 44 crystals that are bonded in three dimensions, it lay typically 13% above single crystals' measured values and 50% above polycrystals', and one in ten was off by a factor of 2. None of those was a metal or a magnet, or held hydrogen."}, "notes": ["The crystal is taken as perfectly ordered, and any mixing of its elements on one kind of site, as in a solid solution, would usually lower the conductivity, and greatly if their masses differ widely.", "The conductivity is a mean over directions, for the perfect lattice as it is at 0 K, whether or not that survives to this temperature.", "The forces are those of the ferromagnetic state that was calculated, at 0 K. Heat that the spins carry is left out, and so is their scattering of phonons. That scattering would lower the lattice's part, above all where the spins are disordered. In our test at 300 K, MnF₂, MnO and MnTe, and NiO and Fe₂O₃ with a U, came out at 0.7 to 1.4 times their measured conductivities, but Cr₂O₃ at 3.4 times.", "The strongest bonds set the cubic forces' share, which says little of a loosely held atom.", "The carriers' medians are weighted by the heat that each mode carries, and that of the free path needn't be the product of the other two. These medians follow whichever modes still carry the heat, so more scattering can raise them.", "The carriers' speed along a direction is only its part that way, and the figures that name no direction are of the mean.", "Branches are counted from the lowest at each wavevector.", "The phonons' mesh has 810 wavevectors, and a listed mode's share of the heat is that of all its equivalent wavevectors together. The modes nearest Γ also stand for the longer waves that the mesh misses, so their shares, and those of the lowest frequencies, depend on the mesh.", "Tunnelling between branches is in the conductivity, and is left out of the shares of the heat and of the medians.", "An element's sites are numbered in the order in which the structure lists them.", "The heat capacity and the diffusivity too are the vibrations' alone.", "Wavevectors q are in the reciprocal axes of the conventional cell.", "The remaining notes are on the crystal's structure and ground state.", "r²SCAN can choose the wrong magnetic order, or give one to a crystal that really has none."], "caution": "Some of these results are doubtful; see the notes after them.", "values": {"conductivity_W_per_m_K": 3.3, "conductivity_by_axis_W_per_m_K": {"a": 4.9, "b": 4.0, "c": 1.3}, "principal_conductivities_W_per_m_K": [0.94, 4.0, 4.9], "isotopically_pure_conductivity_W_per_m_K": 3.3, "conductivity_in_100_nm_grains_W_per_m_K": 2.6, "conductivity_by_axis_within_one_100_nm_grain_W_per_m_K": {"a": 3.8, "b": 3.3, "c": 1.1}, "frequency_below_which_heat_is_carried_in_100_nm_grains_cm-1": {"50%": 75, "90%": 163}, "percent_of_heat_by_the_lowest_three_branches_in_100_nm_grains": 59, "lattice_thermal_diffusivity_mm2_per_s": 1.9, "isochoric_heat_capacity_MJ_per_m3_K": 1.76, "heat_carriers": {"median_free_path_nm": 16, "median_speed_km_per_s": 2.3, "median_lifetime_ps": 6.8, "percent_of_heat_capacity_that_carries_half_the_heat": 2.5}, "heat_carriers_along_the_best_direction": {"median_speed_km_per_s": 2.0, "median_lifetime_ps": 7.0, "percent_of_heat_capacity_that_carries_half_the_heat": 1.6}, "heat_carriers_along_the_worst_direction": {"median_speed_km_per_s": 0.84, "median_lifetime_ps": 5.6, "percent_of_heat_capacity_that_carries_half_the_heat": 1.6}, "frequency_below_which_heat_is_carried_cm-1": {"50%": 65, "90%": 143}, "percent_of_heat_by_frequency_cm-1": {"0 to 25": 10, "25 to 50": 21, "50 to 75": 27, "75 to 100": 22, "100 to 125": 8, "125 to 150": 3, "150 to 175": 2, "175 to 200": 1, "200 to 225": 0, "225 to 250": 3, "over 250": 4}, "percent_of_heat_by_branch": {"1": 12, "2": 23, "3": 31, "4": 7, "5": 5, "6": 3, "7 to 33": 19}, "modes_that_carry_the_most_heat": [{"branch": 3, "at": "q = (1/9, 0, 0)", "equivalent_wavevectors": 2, "frequency_cm-1": 27, "speed_km_per_s": 4.7, "lifetime_ps": 53, "percent_of_heat": 2.9}, {"branch": 2, "at": "q = (1/9, 0, −1/9)", "equivalent_wavevectors": 2, "frequency_cm-1": 17, "speed_km_per_s": 2.7, "lifetime_ps": 120, "percent_of_heat": 2.2}, {"branch": 3, "at": "q = (0, 1/5, 0)", "equivalent_wavevectors": 2, "frequency_cm-1": 28, "speed_km_per_s": 4.6, "lifetime_ps": 34, "percent_of_heat": 2.0}, {"branch": 3, "at": "q = (1/9, 1/5, −1/9)", "equivalent_wavevectors": 4, "frequency_cm-1": 40, "speed_km_per_s": 4.4, "lifetime_ps": 16, "percent_of_heat": 1.4}, {"branch": 3, "at": "q = (1/9, 2/5, −1/9)", "equivalent_wavevectors": 4, "frequency_cm-1": 61, "speed_km_per_s": 4.2, "lifetime_ps": 18, "percent_of_heat": 1.0}, {"branch": 3, "at": "q = (1/9, 1/5, 0)", "equivalent_wavevectors": 4, "frequency_cm-1": 40, "speed_km_per_s": 4.5, "lifetime_ps": 11, "percent_of_heat": 1.0}, {"branch": 2, "at": "q = (1/9, 1/5, 0)", "equivalent_wavevectors": 4, "frequency_cm-1": 24, "speed_km_per_s": 2.9, "lifetime_ps": 24, "percent_of_heat": 0.9}, {"branch": 3, "at": "q = (2/9, 1/5, −1/9)", "equivalent_wavevectors": 4, "frequency_cm-1": 60, "speed_km_per_s": 4.2, "lifetime_ps": 14, "percent_of_heat": 0.9}], "heat_capacity_weighted_anharmonic_linewidth_percent_of_frequency": 1.8, "cubic_forces_at_classical_thermal_displacements_percent_of_harmonic": 19, "four_phonon_percent_of_heat_carrying_phonons_scattering": 11, "tunnelling_percent_of_conductivity": 7}, "structure": {"cell": {"a": 6.389, "b": 11.05, "c": 7.239, "beta": 106.98}, "sites": [["Na", "4g", 0, 0.1656, 0], ["Mn", "2c", 0, 0, 0.5], ["Cr", "4h", 0, 0.3323, 0.5], ["Se", "4i", 0.2633, 0, 0.3011], ["Se", "8j", 0.2307, 0.1645, 0.6985]], "relaxed_in": "r²SCAN", "starting_structure": "a calculated one, made by putting other elements into a structure from the Materials Project or the Crystallography Open Database and relaxing it with the learned potential PET-OMat"}, "ground_state": {"method": "r²SCAN", "program": "dft", "energy_above_hull_meV_per_atom": 3, "magnetic_order": "ferromagnetic", "kind_of_order_is_decided_in_this_method": false}, "notes_on_the_results": {"notes": ["The force constants were fitted to the forces in 128 randomly displaced supercells, without the long-range forces of Born charges, which couldn't be calculated.", "The direction of the lowest principal value lies 1° from the normal to a and b.", "The conductivity would be 14% higher without four-phonon scattering, and 1% lower in the relaxation-time approximation.", "Our own correction for the longest sound waves, which phono3py's mesh samples poorly, gives 7% of the conductivity.", "The grains' walls are taken to scatter every phonon. The conductivity in grains includes 0.24 W/(m K) of tunnelling, which was calculated again with the walls' scattering added to the modes' widths. The values by axis within one grain include tunnelling.", "Tunnelling isn't calculated again for the mean values without four-phonon scattering and with one isotope of each element, but is held at 0.24 W/(m K).", "By the fitted force constants, the lowest optical mode at Γ is 97 cm⁻¹, with 75% of its kinetic energy on Se (53% on Se2 and 22% on Se1) and 18% on Cr; and the lowest mode of the waves that double the cell, at q = (0, 0, 1/2), is 31 cm⁻¹, moving the atoms mostly along b, with 74% of its kinetic energy on Se (51% on Se2 and 23% on Se1) and 18% on Cr. Under 40 cm⁻¹ the fit can be off by tens of cm⁻¹, and can hide a weak instability. A mode can be low because its atoms are heavy, so these shares needn't show which atom is held most loosely.", "A separate calculation of its harmonic spectrum, by frozen waves, found no imaginary mode at its own wavevectors.", "The remaining notes are on the crystal's structure and ground state.", "The magnetic order is undecided, since the lowest states are too close to rank with confidence.", "The gap depends on the order: in r²SCAN and on the same k-points, another state, with opposed spins and no net moment, has a gap that is 0.14 eV wider.", "Calculated moments can open a gap as narrow as this crystal's in one that is really a metal, as r²SCAN's do in TaSe₂, though a real gap may also be wider."]}, "run_times": {"this_property": ["Drawing of randomly displaced supercells: 2 s on 4 vCPUs (AMD EPYC).", "r²SCAN single point, 132 runs (spin-polarised): from 21 s (33 atoms, 24 k-points) to 6.3 min (55 atoms, 18 k-points) on 16 vCPUs, summing to 3.2 h.", "PBEsol+U single point, 12 runs (11 atoms, spin-polarised): from 12 s (3×3×3 k-mesh, light settings) to 48 s (36 k-points) on 4 vCPUs (Intel Xeon), summing to 5.0 min.", "PBEsol+U single point (11 atoms, 384 k-points, spin-polarised): 33 s on 16 vCPUs (Intel Xeon).", "PBEsol+U search for the lowest filling of the orbitals, 2 runs (11 atoms, 12 k-points, spin-polarised, light settings): 19 to 24 s each on 4 vCPUs (Intel Xeon).", "PBEsol+U relaxation (11 atoms, 180 k-points, spin-polarised, 6 steps): 49 s on 16 vCPUs (Intel Xeon).", "PBEsol+U single point with band energies, 2 runs (11 atoms, 384 k-points, spin-polarised): 50 s (bands at 272 k-points) and 1.8 min (bands at 62 k-points) on 16 vCPUs (Intel Xeon).", "phono3py and FourPhonon, phonon Boltzmann transport with three-phonon scattering and randomly sampled four-phonon processes, after a fit of force constants to given forces (11 atoms, 810 three-phonon q-points): 5.4 min on 16 vCPUs (AMD EPYC).", "Together these used 55 vCPU-hours."]}}